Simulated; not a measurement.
{"formula": "SrCaB12", "space_group": "Fm-3m", "property": "plasma frequency and Fermi velocity", "method": {"name": "r²SCAN", "program": "The DFT code and BoltzTraP2 26.3.1", "known_error": "In our tests on 28 metals, its plasma frequencies missed the measured ones by 13% in the median and were mostly too high, most of all in the magnets Fe and FeSn, at 1.7 and 2.6 times the measured."}, "caution": "Some of these results are doubtful; see the notes after them.", "values": {"plasma_frequency_eV": null, "rms_fermi_velocity_1e5_m_per_s": null, "resistivity_times_mean_free_path_1e-16_ohm_m2": null}, "structure": {"cell": {"a": 8.327}, "sites": [["Sr", "4a", 0, 0, 0], ["Ca", "4b", 0.5, 0.5, 0.5], ["B", "48g", 0.1013, 0.25, 0.25]], "relaxed_in": "r²SCAN", "starting_structure": "a calculated one from the Alexandria database"}, "ground_state": {"method": "r²SCAN", "program": "dft", "energy_above_hull_meV_per_atom": 1, "magnetic_order": "none"}, "notes_on_the_results": {"notes": ["BoltzTraP2 interpolated the bands from 2168 irreducible k-points. The sums over the Fermi surface are at 300 K, without spin–orbit coupling. The plasma frequency is Drude's, unscreened. All electrons are taken to have one mean free path λ, which isn't calculated. Correlations that make electrons heavier are left out. The figures below failed a check, so they are only a guide, and aren't given as values.", "The plasma frequency is 0.42 eV in all directions. The root-mean-square velocity is 2.57 × 10⁵ m/s. On their own k-mesh, these sums have 0.010 states per eV and atom at the Fermi level.", "The resistivity times λ is 802 × 10⁻¹⁶ Ω m² in all directions.", "With under 0.02 states per eV and atom at the Fermi level the sums are unsure, since the k-meshes may miss or misjudge such small pockets of carriers. The valence and conduction bands overlap by next to nothing, if at all, so the number of carriers depends strongly on the temperature.", "The remaining notes are on the crystal's structure and ground state.", "The ground state's bands, in r²SCAN, touch or overlap only slightly, and that functional can close a real gap."]}, "run_times": {"this_property": ["r²SCAN single point with band energies, 2 runs (14 atoms, 7×7×7 k-mesh): 8 s (bands at 29 k-points) and 10 s (bands at 56 k-points) on 4 vCPUs (AMD EPYC).", "r²SCAN single point with band energies, 9 runs (14 atoms, 7×7×7 k-mesh): from 6 s (bands at 145 k-points) to 25 s (bands at 2,168 k-points) on 16 vCPUs (AMD EPYC), summing to 89 s.", "BoltzTraP2, band interpolation and Boltzmann transport, 6 runs (14 atoms, 4 bands): from 5 s (29 irreducible k-points) to 60 s (2,168 irreducible k-points) on 4 vCPUs (AMD EPYC), summing to 94 s.", "Together these used 31 vCPU-minutes."]}}